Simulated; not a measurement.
{"material": "amorphous Si₀.₈P₀.₂O₂.₁ on 4H-SiC", "family": "amorphous insulators on GaN and silicon carbide", "design": {"channel": "4H-SiC", "host": "Si", "guest": "P", "share": 0.2, "nitrogen": 0}, "what": "one periodic stack of amorphous Si₀.₈P₀.₂O₂.₁ and 4H-SiC(0001), with two interfaces", "formula": "C120H24O75P6Si144", "method": "Quenched from the melt with the learned potential PET-MAD, and partly relaxed in r²SCAN with the channel's inner planes held. The barriers use this stack's line-up, HSE06 edges for the channel, and dielectric-dependent PBE0 edges for the vibrating glass. The channel is two mirrored halves, whose backs are capped with hydrogen and face each other across a gap.", "check_against_measurements": {"summary": "Barriers for holes were compared with 18 photoemission values from three groups, mostly of simple oxides on GaN. A change of insulator within one group's values was 0.63 eV off, against 1.03 eV for predicting no change, but among the metal oxides alone it was hardly better than predicting no change. Barriers for electrons failed the same check (1.6 eV off, no better than no change), and oxynitrides, the interface's own dipole and the other properties are unchecked.", "properties": {"barrier for holes": {"bar": "missed, with an error in a change of 0.63 eV, where 0.5 was allowed and predicting no change gives 1.03", "least_change_taken_as_resolved": "0.65 eV"}}, "failed": {"barrier for electrons": "an error in a change of 1.63 eV, against a bar of 0.50 and 1.60 for predicting no change"}}, "known_limit": "Against 12 measured cases on GaN and SiC, ten of this method's conduction edges were within about 0.8 eV, as often high as low. MgO's was about 3 eV too low, and that of an oxide of Al and Ti 1.5 eV too high. So a change in the barrier for electrons between insulators was no better than predicting none.", "caveats": ["By our own rule, a cell is partly crystallised if its cations' strongest Bragg peak is over half a perfect crystal's. Glassy ones have 0.15 to 0.4 of it, and some lie between.", "The hybrid's gaps of these glasses can miss those of real films by about 2 eV either way. Silica's is 9.9 eV against a measured 8.9 (Afanas'ev and Stesmans, 2000), and MgO's barriers on GaN are 2.3 eV for holes and 0.1 for electrons, against a measured 1.2 and 2.8 (Supardan and colleagues, 2019)."], "against_photoemission": "This very pair wasn't compared. In the check's SiO₂ on 4H-SiC, the insulator's conduction edge over the channel's valence edge is 0.13 eV above one group's measured value, and the barrier for holes is 0.88 eV above one group's measured value. This design may miss by another amount.", "quench_ps": 13.8, "partly_crystallised": false, "strongest_bragg_peak_of_the_cations": 0.315, "barriers_ev": {"electrons": 2.808, "holes": 3.282}, "r2scan_gap_at_one_k_point_ev": 2.773, "largest_force_left_ev_angstrom": 0.117, "structure_from_learned_potential": {"lattice_angstrom": [[9.228, 5.328, 0.0], [-9.228, 5.328, 0.0], [0.0, 0.0, 43.172]], "sites_fractional": [["Si", 0.9965, 0.4896, 0.6358], ["Si", 0.1661, 0.8272, 0.6357], ["Si", 0.0093, 0.0021, 0.6317], ["Si", 0.1591, 0.3203, 0.6356], ["Si", 0.3294, 0.666, 0.636], ["Si", 0.335, 0.1685, 0.6335], ["Si", 0.4993, 0.4996, 0.6336], ["Si", 0.6686, 0.8323, 0.6336], ["Si", 0.504, 0.0, 0.6355], ["Si", 0.6601, 0.3351, 0.6366], ["Si", 0.8356, 0.6746, 0.6364], ["Si", 0.8324, 0.1676, 0.6352], ["C", 0.1626, 0.6607, 0.6208], ["C", 0.3335, 0.9971, 0.6219], ["C", 0.1714, 0.1677, 0.6177], ["C", 0.3282, 0.4972, 0.6225], ["C", 0.4991, 0.8311, 0.6209], ["C", 0.4998, 0.3342, 0.6185], ["C", 0.6672, 0.6658, 0.6197], ["C", 0.836, 0.0016, 0.6205], ["C", 0.6662, 0.1694, 0.6212], ["C", 0.8325, 0.5014, 0.6233], ["C", 0.0032, 0.8314, 0.6198], ["C", 0.9986, 0.3288, 0.6195], ["Si", 0.1656, 0.6652, 0.5768], ["Si", 0.3331, 0.9993, 0.577], ["Si", 0.1678, 0.1676, 0.5754], ["Si", 0.3317, 0.4993, 0.5773], ["Si", 0.4995, 0.8327, 0.5767], ["Si", 0.5003, 0.3335, 0.5759], ["Si", 0.667, 0.6662, 0.5763], ["Si", 0.8338, 0.0009, 0.5765], ["Si", 0.6665, 0.1676, 0.577], ["Si", 0.8329, 0.5003, 0.5777], ["Si", 0.0007, 0.8324, 0.5763], ["Si", 0.9999, 0.3324, 0.5764], ["C", 0.1667, 0.5, 0.562], ["C", 0.3333, 0.8333, 0.562], ["C", 0.1667, 1.0, 0.562], ["C", 0.3333, 0.3333, 0.562], ["C", 0.5, 0.6667, 0.562], ["C", 0.5, 0.1667, 0.562], ["C", 0.6667, 0.5, 0.562], ["C", 0.8333, 0.8333, 0.562], ["C", 0.6667, 1.0, 0.562], ["C", 0.8333, 0.3333, 0.562], ["C", 0.0, 0.6667, 0.562], ["C", 0.0, 0.1667, 0.562], ["Si", 0.1667, 0.5, 0.5181], ["Si", 0.3333, 0.8333, 0.5181], ["Si", 0.1667, 1.0, 0.5181], ["Si", 0.3333, 0.3333, 0.5181], ["Si", 0.5, 0.6667, 0.5181], ["Si", 0.5, 0.1667, 0.5181], ["Si", 0.6667, 0.5, 0.5181], ["Si", 0.8333, 0.8333, 0.5181], ["Si", 0.6667, 1.0, 0.5181], ["Si", 0.8333, 0.3333, 0.5181], ["Si", 0.0, 0.6667, 0.5181], ["Si", 0.0, 0.1667, 0.5181], ["C", 0.1667, 0.6667, 0.5035], ["C", 0.3333, 0.0, 0.5035], ["C", 0.1667, 0.1667, 0.5035], ["C", 0.3333, 0.5, 0.5035], ["C", 0.5, 0.8333, 0.5035], ["C", 0.5, 0.3333, 0.5035], ["C", 0.6667, 0.6667, 0.5035], ["C", 0.8333, 0.0, 0.5035], ["C", 0.6667, 0.1667, 0.5035], ["C", 0.8333, 0.5, 0.5035], ["C", 0.0, 0.8333, 0.5035], ["C", 0.0, 0.3333, 0.5035], ["Si", 0.1667, 0.6667, 0.4598], ["Si", 0.3333, 0.0, 0.4598], ["Si", 0.1667, 0.1667, 0.4598], ["Si", 0.3333, 0.5, 0.4598], ["Si", 0.5, 0.8333, 0.4598], ["Si", 0.5, 0.3333, 0.4598], ["Si", 0.6667, 0.6667, 0.4598], ["Si", 0.8333, 0.0, 0.4598], ["Si", 0.6667, 0.1667, 0.4598], ["Si", 0.8333, 0.5, 0.4598], ["Si", 0.0, 0.8333, 0.4598], ["Si", 0.0, 0.3333, 0.4598], ["C", 1.0, 0.5, 0.4454], ["C", 0.1667, 0.8333, 0.4454], ["C", 0.0, 0.0, 0.4454], ["C", 0.1667, 0.3333, 0.4454], ["C", 0.3333, 0.6667, 0.4454], ["C", 0.3333, 0.1667, 0.4454], ["C", 0.5, 0.5, 0.4454], ["C", 0.6667, 0.8333, 0.4454], ["C", 0.5, 1.0, 0.4454], ["C", 0.6667, 0.3333, 0.4454], ["C", 0.8333, 0.6667, 0.4454], ["C", 0.8333, 0.1667, 0.4454], ["Si", 1.0, 0.5, 0.4015], ["Si", 0.1667, 0.8333, 0.4015], ["Si", 0.0, 0.0, 0.4015], ["Si", 0.1667, 0.3333, 0.4015], ["Si", 0.3333, 0.6667, 0.4015], ["Si", 0.3333, 0.1667, 0.4015], ["Si", 0.5, 0.5, 0.4015], ["Si", 0.6667, 0.8333, 0.4015], ["Si", 0.5, 1.0, 0.4015], ["Si", 0.6667, 0.3333, 0.4015], ["Si", 0.8333, 0.6667, 0.4015], ["Si", 0.8333, 0.1667, 0.4015], ["C", 0.1667, 0.6667, 0.3869], ["C", 0.3333, 0.0, 0.3869], ["C", 0.1667, 0.1667, 0.3869], ["C", 0.3333, 0.5, 0.3869], ["C", 0.5, 0.8333, 0.3869], ["C", 0.5, 0.3333, 0.3869], ["C", 0.6667, 0.6667, 0.3869], ["C", 0.8333, 0.0, 0.3869], ["C", 0.6667, 0.1667, 0.3869], ["C", 0.8333, 0.5, 0.3869], ["C", 0.0, 0.8333, 0.3869], ["C", 0.0, 0.3333, 0.3869], ["H", 0.1667, 0.6667, 0.3621], ["H", 0.3333, 0.0, 0.3621], ["H", 0.1667, 0.1667, 0.3621], ["H", 0.3333, 0.5, 0.3621], ["H", 0.5, 0.8333, 0.3621], ["H", 0.5, 0.3333, 0.3621], ["H", 0.6667, 0.6667, 0.3621], ["H", 0.8333, 0.0, 0.3621], ["H", 0.6667, 0.1667, 0.3621], ["H", 0.8333, 0.5, 0.3621], ["H", 0.0, 0.8333, 0.3621], ["H", 0.0, 0.3333, 0.3621], ["Si", 0.0003, 0.5008, 0.0006], ["Si", 0.161, 0.8403, 0.0006], ["Si", 0.9992, 0.9992, 0.0018], ["Si", 0.1633, 0.3369, 0.0007], ["Si", 0.3349, 0.6704, 0.9946], ["Si", 0.3371, 0.1769, 0.0005], ["Si", 0.5028, 0.5069, 0.0012], ["Si", 0.6717, 0.8482, 0.9966], ["Si", 0.4984, 0.0082, 0.9991], ["Si", 0.6644, 0.339, 0.0003], ["Si", 0.8395, 0.6711, 0.0026], ["Si", 0.838, 0.1756, 0.001], ["C", 0.1688, 0.6716, 0.0118], ["C", 0.3325, 0.0058, 0.0142], ["C", 0.1662, 0.1701, 0.0138], ["C", 0.3331, 0.5055, 0.0129], ["C", 0.4996, 0.8378, 0.0114], ["C", 0.5018, 0.3403, 0.0166], ["C", 0.6705, 0.6771, 0.0128], ["C", 0.835, 0.0068, 0.0143], ["C", 0.6677, 0.1717, 0.0137], ["C", 0.8338, 0.5012, 0.0148], ["C", 0.9989, 0.8369, 0.0179], ["C", 0.0012, 0.3381, 0.0167], ["Si", 0.1679, 0.6675, 0.0572], ["Si", 0.3333, 0.0011, 0.0581], ["Si", 0.1667, 0.1673, 0.0582], ["Si", 0.333, 0.5015, 0.0577], ["Si", 0.4994, 0.8335, 0.0569], ["Si", 0.5003, 0.3343, 0.0591], ["Si", 0.6675, 0.6694, 0.0578], ["Si", 0.833, 0.0006, 0.0582], ["Si", 0.6667, 0.1675, 0.058], ["Si", 0.8334, 0.4997, 0.0586], ["Si", 0.9999, 0.8339, 0.0599], ["Si", 0.0001, 0.334, 0.0593], ["C", 0.1667, 0.5, 0.0728], ["C", 0.3333, 0.8333, 0.0728], ["C", 0.1667, 1.0, 0.0728], ["C", 0.3333, 0.3333, 0.0728], ["C", 0.5, 0.6667, 0.0728], ["C", 0.5, 0.1667, 0.0728], ["C", 0.6667, 0.5, 0.0728], ["C", 0.8333, 0.8333, 0.0728], ["C", 0.6667, 1.0, 0.0728], ["C", 0.8333, 0.3333, 0.0728], ["C", 0.0, 0.6667, 0.0728], ["C", 0.0, 0.1667, 0.0728], ["Si", 0.1667, 0.5, 0.1166], ["Si", 0.3333, 0.8333, 0.1166], ["Si", 0.1667, 1.0, 0.1166], ["Si", 0.3333, 0.3333, 0.1166], ["Si", 0.5, 0.6667, 0.1166], ["Si", 0.5, 0.1667, 0.1166], ["Si", 0.6667, 0.5, 0.1166], ["Si", 0.8333, 0.8333, 0.1166], ["Si", 0.6667, 1.0, 0.1166], ["Si", 0.8333, 0.3333, 0.1166], ["Si", 0.0, 0.6667, 0.1166], ["Si", 0.0, 0.1667, 0.1166], ["C", 0.1667, 0.6667, 0.1313], ["C", 0.3333, 0.0, 0.1313], ["C", 0.1667, 0.1667, 0.1313], ["C", 0.3333, 0.5, 0.1313], ["C", 0.5, 0.8333, 0.1313], ["C", 0.5, 0.3333, 0.1313], ["C", 0.6667, 0.6667, 0.1313], ["C", 0.8333, 0.0, 0.1313], ["C", 0.6667, 0.1667, 0.1313], ["C", 0.8333, 0.5, 0.1313], ["C", 0.0, 0.8333, 0.1313], ["C", 0.0, 0.3333, 0.1313], ["Si", 0.1667, 0.6667, 0.175], ["Si", 0.3333, 0.0, 0.175], ["Si", 0.1667, 0.1667, 0.175], ["Si", 0.3333, 0.5, 0.175], ["Si", 0.5, 0.8333, 0.175], ["Si", 0.5, 0.3333, 0.175], ["Si", 0.6667, 0.6667, 0.175], ["Si", 0.8333, 0.0, 0.175], ["Si", 0.6667, 0.1667, 0.175], ["Si", 0.8333, 0.5, 0.175], ["Si", 0.0, 0.8333, 0.175], ["Si", 0.0, 0.3333, 0.175], ["C", 1.0, 0.5, 0.1894], ["C", 0.1667, 0.8333, 0.1894], ["C", 0.0, 0.0, 0.1894], ["C", 0.1667, 0.3333, 0.1894], ["C", 0.3333, 0.6667, 0.1894], ["C", 0.3333, 0.1667, 0.1894], ["C", 0.5, 0.5, 0.1894], ["C", 0.6667, 0.8333, 0.1894], ["C", 0.5, 1.0, 0.1894], ["C", 0.6667, 0.3333, 0.1894], ["C", 0.8333, 0.6667, 0.1894], ["C", 0.8333, 0.1667, 0.1894], ["Si", 1.0, 0.5, 0.2333], ["Si", 0.1667, 0.8333, 0.2333], ["Si", 0.0, 0.0, 0.2333], ["Si", 0.1667, 0.3333, 0.2333], ["Si", 0.3333, 0.6667, 0.2333], ["Si", 0.3333, 0.1667, 0.2333], ["Si", 0.5, 0.5, 0.2333], ["Si", 0.6667, 0.8333, 0.2333], ["Si", 0.5, 1.0, 0.2333], ["Si", 0.6667, 0.3333, 0.2333], ["Si", 0.8333, 0.6667, 0.2333], ["Si", 0.8333, 0.1667, 0.2333], ["C", 0.1667, 0.6667, 0.2479], ["C", 0.3333, 0.0, 0.2479], ["C", 0.1667, 0.1667, 0.2479], ["C", 0.3333, 0.5, 0.2479], ["C", 0.5, 0.8333, 0.2479], ["C", 0.5, 0.3333, 0.2479], ["C", 0.6667, 0.6667, 0.2479], ["C", 0.8333, 0.0, 0.2479], ["C", 0.6667, 0.1667, 0.2479], ["C", 0.8333, 0.5, 0.2479], ["C", 0.0, 0.8333, 0.2479], ["C", 0.0, 0.3333, 0.2479], ["H", 0.1667, 0.6667, 0.2727], ["H", 0.3333, 0.0, 0.2727], ["H", 0.1667, 0.1667, 0.2727], ["H", 0.3333, 0.5, 0.2727], ["H", 0.5, 0.8333, 0.2727], ["H", 0.5, 0.3333, 0.2727], ["H", 0.6667, 0.6667, 0.2727], ["H", 0.8333, 0.0, 0.2727], ["H", 0.6667, 0.1667, 0.2727], ["H", 0.8333, 0.5, 0.2727], ["H", 0.0, 0.8333, 0.2727], ["H", 0.0, 0.3333, 0.2727], ["O", 0.6287, 0.5678, 0.8493], ["O", 0.6322, 0.1043, 0.909], ["O", 0.8334, 0.1806, 0.6734], ["O", 0.1487, 0.142, 0.9138], ["O", 0.4386, 0.3457, 0.7226], ["O", 0.5666, 0.9979, 0.8524], ["O", 0.6438, 0.3473, 0.9625], ["O", 0.4968, 0.8401, 0.801], ["O", 0.3893, 0.0985, 0.909], ["O", 0.9998, 0.3382, 0.9136], ["O", 0.0044, 0.252, 0.7201], ["Si", 0.0119, 0.2455, 0.7623], ["O", 0.0034, 0.6218, 0.7877], ["O", 0.8706, 0.7638, 0.868], ["O", 0.3529, 0.1925, 0.671], ["Si", 0.2869, 0.2453, 0.7428], ["Si", 0.2006, 0.6665, 0.8613], ["O", 0.4923, 0.347, 0.8105], ["Si", 0.5033, 0.356, 0.9491], ["O", 0.7135, 0.5921, 0.7898], ["O", 0.8944, 0.9775, 0.7097], ["Si", 0.8833, 0.9527, 0.7978], ["O", 0.615, 0.9086, 0.7238], ["O", 0.1707, 0.1255, 0.7196], ["Si", 0.7976, 0.818, 0.6933], ["Si", 0.4509, 0.934, 0.8252], ["O", 0.3401, 0.6622, 0.9558], ["Si", 0.0364, 0.8258, 0.8806], ["O", 0.0522, 0.1696, 0.8625], ["P", 0.9991, 0.3363, 0.9471], ["Si", 0.4836, 0.2146, 0.7891], ["O", 0.1287, 0.9858, 0.8658], ["Si", 0.4528, 0.2427, 0.8876], ["O", 0.8192, 0.1698, 0.7623], ["O", 0.5484, 0.7458, 0.9112], ["Si", 0.4828, 0.3405, 0.6871], ["O", 0.0541, 0.8453, 0.9172], ["Si", 0.0925, 0.5388, 0.7983], ["Si", 0.715, 0.8565, 0.9228], ["O", 0.6459, 0.2834, 0.7743], ["Si", 0.651, 0.8069, 0.7446], ["O", 0.3176, 0.6806, 0.6745], ["O", 0.9973, 0.4717, 0.9627], ["P", 0.1602, 0.1373, 0.8803], ["O", 0.4978, 0.4871, 0.6713], ["O", 0.3764, 0.8592, 0.9156], ["Si", 0.5206, 0.9738, 0.7095], ["P", 0.9702, 0.8276, 0.9474], ["O", 0.9983, 0.1026, 0.7817], ["O", 0.7416, 0.8707, 0.7758], ["Si", 0.5746, 0.5196, 0.8132], ["O", 0.9442, 0.8357, 0.8015], ["O", 0.0422, 0.0098, 0.668], ["O", 0.855, 0.5747, 0.8345], ["O", 0.8635, 0.2003, 0.9629], ["O", 0.4616, 0.5861, 0.8092], ["O", 0.8225, 0.3482, 0.7218], ["Si", 0.7203, 0.2296, 0.748], ["O", 0.1302, 0.621, 0.7186], ["O", 0.8193, 0.1962, 0.862], ["O", 0.2032, 0.3205, 0.7586], ["O", 0.3456, 0.1693, 0.7673], ["O", 0.834, 0.9792, 0.8321], ["O", 0.9905, 0.4576, 0.6732], ["O", 0.3602, 0.2127, 0.9634], ["Si", 0.8722, 0.0763, 0.8637], ["O", 0.5075, 0.4991, 0.9634], ["O", 0.1698, 0.8049, 0.6741], ["O", 0.1352, 0.3366, 0.9628], ["O", 0.131, 0.8536, 0.9646], ["P", 0.4241, 0.6828, 0.7885], ["O", 0.3189, 0.237, 0.8671], ["O", 0.1276, 0.2751, 0.6723], ["O", 0.7726, 0.513, 0.891], ["P", 0.7774, 0.594, 0.8636], ["Si", 0.8846, 0.6621, 0.8011], ["O", 0.2641, 0.6306, 0.7855], ["O", 0.1168, 0.5389, 0.8356], ["O", 0.2779, 0.6243, 0.8891], ["O", 0.4455, 0.0646, 0.8076], ["O", 0.9831, 0.9672, 0.964], ["Si", 0.3844, 0.7135, 0.9189], ["O", 0.8776, 0.6785, 0.9655], ["O", 0.4959, 0.0308, 0.962], ["O", 0.0875, 0.7121, 0.874], ["Si", 0.6556, 0.1461, 0.8725], ["O", 0.7994, 0.9786, 0.895], ["O", 0.5796, 0.2452, 0.8658], ["Si", 0.921, 0.3199, 0.6973], ["O", 0.6303, 0.3393, 0.6744], ["O", 0.6804, 0.8304, 0.6709], ["P", 0.231, 0.731, 0.6972], ["O", 0.5235, 0.0009, 0.6728], ["O", 0.0279, 0.3844, 0.7831], ["Si", 0.0499, 0.1222, 0.6964], ["O", 0.4855, 0.683, 0.7568], ["O", 0.5724, 0.1188, 0.729], ["O", 0.6822, 0.8861, 0.9592], ["O", 0.5022, 0.3724, 0.9122], ["O", 0.7084, 0.7219, 0.7235], ["O", 0.35, 0.8604, 0.7165], ["Si", 0.4731, 0.0248, 0.9252], ["O", 0.8446, 0.7149, 0.6737], ["O", 0.8198, 0.7911, 0.9281], ["O", 0.3052, 0.8091, 0.8403]]}, "structure_after_r2scan": {"lattice_angstrom": [[9.228, 5.328, 0.0], [-9.228, 5.328, 0.0], [0.0, 0.0, 43.172]], "sites_fractional": [["Si", 0.9962, 0.4879, 0.6359], ["Si", 0.1647, 0.8258, 0.6354], ["Si", 0.0068, 0.0001, 0.6315], ["Si", 0.1588, 0.3185, 0.6356], ["Si", 0.3286, 0.6648, 0.6358], ["Si", 0.3344, 0.1664, 0.6333], ["Si", 0.4984, 0.4977, 0.6339], ["Si", 0.6683, 0.831, 0.6336], ["Si", 0.5036, 0.9975, 0.6354], ["Si", 0.6598, 0.333, 0.6364], ["Si", 0.8347, 0.6722, 0.636], ["Si", 0.8322, 0.1659, 0.6351], ["C", 0.1618, 0.6593, 0.6208], ["C", 0.3333, 0.9954, 0.6219], ["C", 0.1704, 0.1654, 0.6178], ["C", 0.3279, 0.496, 0.6227], ["C", 0.4987, 0.8292, 0.6208], ["C", 0.4995, 0.3329, 0.6185], ["C", 0.6659, 0.6638, 0.6198], ["C", 0.8346, 0.0003, 0.6201], ["C", 0.6657, 0.1676, 0.6213], ["C", 0.8324, 0.4996, 0.6234], ["C", 0.0022, 0.83, 0.6196], ["C", 0.9985, 0.3277, 0.6196], ["Si", 0.1653, 0.6648, 0.5768], ["Si", 0.3331, 0.999, 0.5771], ["Si", 0.1677, 0.1672, 0.5755], ["Si", 0.3316, 0.499, 0.5774], ["Si", 0.4994, 0.8322, 0.5768], ["Si", 0.5003, 0.3334, 0.5759], ["Si", 0.6666, 0.6658, 0.5764], ["Si", 0.8336, 0.0007, 0.5764], ["Si", 0.6664, 0.1673, 0.577], ["Si", 0.8329, 0.5, 0.5777], ["Si", 0.0006, 0.8321, 0.5763], ["Si", 0.9999, 0.3322, 0.5764], ["C", 0.1667, 0.5, 0.562], ["C", 0.3333, 0.8333, 0.562], ["C", 0.1667, 1.0, 0.562], ["C", 0.3333, 0.3333, 0.562], ["C", 0.5, 0.6667, 0.562], ["C", 0.5, 0.1667, 0.562], ["C", 0.6667, 0.5, 0.562], ["C", 0.8333, 0.8333, 0.562], ["C", 0.6667, 1.0, 0.562], ["C", 0.8333, 0.3333, 0.562], ["C", 0.0, 0.6667, 0.562], ["C", 0.0, 0.1667, 0.562], ["Si", 0.1667, 0.5, 0.5181], ["Si", 0.3333, 0.8333, 0.5181], ["Si", 0.1667, 1.0, 0.5181], ["Si", 0.3333, 0.3333, 0.5181], ["Si", 0.5, 0.6667, 0.5181], ["Si", 0.5, 0.1667, 0.5181], ["Si", 0.6667, 0.5, 0.5181], ["Si", 0.8333, 0.8333, 0.5181], ["Si", 0.6667, 1.0, 0.5181], ["Si", 0.8333, 0.3333, 0.5181], ["Si", 0.0, 0.6667, 0.5181], ["Si", 0.0, 0.1667, 0.5181], ["C", 0.1667, 0.6667, 0.5035], ["C", 0.3333, 0.0, 0.5035], ["C", 0.1667, 0.1667, 0.5035], ["C", 0.3333, 0.5, 0.5035], ["C", 0.5, 0.8333, 0.5035], ["C", 0.5, 0.3333, 0.5035], ["C", 0.6667, 0.6667, 0.5035], ["C", 0.8333, 0.0, 0.5035], ["C", 0.6667, 0.1667, 0.5035], ["C", 0.8333, 0.5, 0.5035], ["C", 0.0, 0.8333, 0.5035], ["C", 0.0, 0.3333, 0.5035], ["Si", 0.1667, 0.6667, 0.4598], ["Si", 0.3333, 0.0, 0.4598], ["Si", 0.1667, 0.1667, 0.4598], ["Si", 0.3333, 0.5, 0.4598], ["Si", 0.5, 0.8333, 0.4598], ["Si", 0.5, 0.3333, 0.4598], ["Si", 0.6667, 0.6667, 0.4598], ["Si", 0.8333, 0.0, 0.4598], ["Si", 0.6667, 0.1667, 0.4598], ["Si", 0.8333, 0.5, 0.4598], ["Si", 0.0, 0.8333, 0.4598], ["Si", 0.0, 0.3333, 0.4598], ["C", 1.0, 0.5, 0.4454], ["C", 0.1667, 0.8333, 0.4454], ["C", 0.0, 0.0, 0.4454], ["C", 0.1667, 0.3333, 0.4454], ["C", 0.3333, 0.6667, 0.4454], ["C", 0.3333, 0.1667, 0.4454], ["C", 0.5, 0.5, 0.4454], ["C", 0.6667, 0.8333, 0.4454], ["C", 0.5, 1.0, 0.4454], ["C", 0.6667, 0.3333, 0.4454], ["C", 0.8333, 0.6667, 0.4454], ["C", 0.8333, 0.1667, 0.4454], ["Si", 1.0, 0.5, 0.4015], ["Si", 0.1667, 0.8333, 0.4015], ["Si", 0.0, 0.0, 0.4015], ["Si", 0.1667, 0.3333, 0.4015], ["Si", 0.3333, 0.6667, 0.4015], ["Si", 0.3333, 0.1667, 0.4015], ["Si", 0.5, 0.5, 0.4015], ["Si", 0.6667, 0.8333, 0.4015], ["Si", 0.5, 1.0, 0.4015], ["Si", 0.6667, 0.3333, 0.4015], ["Si", 0.8333, 0.6667, 0.4015], ["Si", 0.8333, 0.1667, 0.4015], ["C", 0.1667, 0.6667, 0.3869], ["C", 0.3333, 0.0, 0.3869], ["C", 0.1667, 0.1667, 0.3869], ["C", 0.3333, 0.5, 0.3869], ["C", 0.5, 0.8333, 0.3869], ["C", 0.5, 0.3333, 0.3869], ["C", 0.6667, 0.6667, 0.3869], ["C", 0.8333, 0.0, 0.3869], ["C", 0.6667, 0.1667, 0.3869], ["C", 0.8333, 0.5, 0.3869], ["C", 0.0, 0.8333, 0.3869], ["C", 0.0, 0.3333, 0.3869], ["H", 0.1667, 0.6667, 0.3621], ["H", 0.3333, 0.0, 0.3621], ["H", 0.1667, 0.1667, 0.3621], ["H", 0.3333, 0.5, 0.3621], ["H", 0.5, 0.8333, 0.3621], ["H", 0.5, 0.3333, 0.3621], ["H", 0.6667, 0.6667, 0.3621], ["H", 0.8333, 0.0, 0.3621], ["H", 0.6667, 0.1667, 0.3621], ["H", 0.8333, 0.5, 0.3621], ["H", 0.0, 0.8333, 0.3621], ["H", 0.0, 0.3333, 0.3621], ["Si", 0.9993, 0.4979, 0.0005], ["Si", 0.1615, 0.8382, 0.0008], ["Si", 0.9979, 0.9956, 0.0016], ["Si", 0.1625, 0.3334, 0.0005], ["Si", 0.3341, 0.6663, 0.9952], ["Si", 0.336, 0.173, 0.0004], ["Si", 0.5017, 0.5028, 0.0006], ["Si", 0.6705, 0.8436, 0.9968], ["Si", 0.4974, 0.0033, 0.9993], ["Si", 0.6635, 0.3353, 0.0003], ["Si", 0.8387, 0.6671, 0.0026], ["Si", 0.8369, 0.1721, 0.0009], ["C", 0.1682, 0.6691, 0.0118], ["C", 0.3326, 0.0032, 0.0143], ["C", 0.1652, 0.1668, 0.0135], ["C", 0.3327, 0.5018, 0.0129], ["C", 0.499, 0.8343, 0.0117], ["C", 0.5008, 0.3372, 0.0164], ["C", 0.6695, 0.6732, 0.0125], ["C", 0.8342, 0.0037, 0.0141], ["C", 0.6666, 0.1683, 0.0135], ["C", 0.8327, 0.4975, 0.0149], ["C", 0.9982, 0.8339, 0.018], ["C", 0.0006, 0.3354, 0.0166], ["Si", 0.1676, 0.667, 0.0572], ["Si", 0.3332, 0.0006, 0.0581], ["Si", 0.1664, 0.1666, 0.0581], ["Si", 0.3329, 0.5006, 0.0576], ["Si", 0.4994, 0.8328, 0.057], ["Si", 0.5001, 0.3338, 0.059], ["Si", 0.6672, 0.6685, 0.0576], ["Si", 0.833, 0.0002, 0.0581], ["Si", 0.6666, 0.167, 0.0579], ["Si", 0.8331, 0.4989, 0.0586], ["Si", 0.9997, 0.8335, 0.0598], ["Si", 0.0, 0.3335, 0.0591], ["C", 0.1667, 0.5, 0.0728], ["C", 0.3333, 0.8333, 0.0728], ["C", 0.1667, 1.0, 0.0728], ["C", 0.3333, 0.3333, 0.0728], ["C", 0.5, 0.6667, 0.0728], ["C", 0.5, 0.1667, 0.0728], ["C", 0.6667, 0.5, 0.0728], ["C", 0.8333, 0.8333, 0.0728], ["C", 0.6667, 1.0, 0.0728], ["C", 0.8333, 0.3333, 0.0728], ["C", 0.0, 0.6667, 0.0728], ["C", 0.0, 0.1667, 0.0728], ["Si", 0.1667, 0.5, 0.1166], ["Si", 0.3333, 0.8333, 0.1166], ["Si", 0.1667, 1.0, 0.1166], ["Si", 0.3333, 0.3333, 0.1166], ["Si", 0.5, 0.6667, 0.1166], ["Si", 0.5, 0.1667, 0.1166], ["Si", 0.6667, 0.5, 0.1166], ["Si", 0.8333, 0.8333, 0.1166], ["Si", 0.6667, 1.0, 0.1166], ["Si", 0.8333, 0.3333, 0.1166], ["Si", 0.0, 0.6667, 0.1166], ["Si", 0.0, 0.1667, 0.1166], ["C", 0.1667, 0.6667, 0.1313], ["C", 0.3333, 0.0, 0.1313], ["C", 0.1667, 0.1667, 0.1313], ["C", 0.3333, 0.5, 0.1313], ["C", 0.5, 0.8333, 0.1313], ["C", 0.5, 0.3333, 0.1313], ["C", 0.6667, 0.6667, 0.1313], ["C", 0.8333, 0.0, 0.1313], ["C", 0.6667, 0.1667, 0.1313], ["C", 0.8333, 0.5, 0.1313], ["C", 0.0, 0.8333, 0.1313], ["C", 0.0, 0.3333, 0.1313], ["Si", 0.1667, 0.6667, 0.175], ["Si", 0.3333, 0.0, 0.175], ["Si", 0.1667, 0.1667, 0.175], ["Si", 0.3333, 0.5, 0.175], ["Si", 0.5, 0.8333, 0.175], ["Si", 0.5, 0.3333, 0.175], ["Si", 0.6667, 0.6667, 0.175], ["Si", 0.8333, 0.0, 0.175], ["Si", 0.6667, 0.1667, 0.175], ["Si", 0.8333, 0.5, 0.175], ["Si", 0.0, 0.8333, 0.175], ["Si", 0.0, 0.3333, 0.175], ["C", 1.0, 0.5, 0.1894], ["C", 0.1667, 0.8333, 0.1894], ["C", 0.0, 0.0, 0.1894], ["C", 0.1667, 0.3333, 0.1894], ["C", 0.3333, 0.6667, 0.1894], ["C", 0.3333, 0.1667, 0.1894], ["C", 0.5, 0.5, 0.1894], ["C", 0.6667, 0.8333, 0.1894], ["C", 0.5, 1.0, 0.1894], ["C", 0.6667, 0.3333, 0.1894], ["C", 0.8333, 0.6667, 0.1894], ["C", 0.8333, 0.1667, 0.1894], ["Si", 1.0, 0.5, 0.2333], ["Si", 0.1667, 0.8333, 0.2333], ["Si", 0.0, 0.0, 0.2333], ["Si", 0.1667, 0.3333, 0.2333], ["Si", 0.3333, 0.6667, 0.2333], ["Si", 0.3333, 0.1667, 0.2333], ["Si", 0.5, 0.5, 0.2333], ["Si", 0.6667, 0.8333, 0.2333], ["Si", 0.5, 1.0, 0.2333], ["Si", 0.6667, 0.3333, 0.2333], ["Si", 0.8333, 0.6667, 0.2333], ["Si", 0.8333, 0.1667, 0.2333], ["C", 0.1667, 0.6667, 0.2479], ["C", 0.3333, 0.0, 0.2479], ["C", 0.1667, 0.1667, 0.2479], ["C", 0.3333, 0.5, 0.2479], ["C", 0.5, 0.8333, 0.2479], ["C", 0.5, 0.3333, 0.2479], ["C", 0.6667, 0.6667, 0.2479], ["C", 0.8333, 0.0, 0.2479], ["C", 0.6667, 0.1667, 0.2479], ["C", 0.8333, 0.5, 0.2479], ["C", 0.0, 0.8333, 0.2479], ["C", 0.0, 0.3333, 0.2479], ["H", 0.1667, 0.6667, 0.2727], ["H", 0.3333, 0.0, 0.2727], ["H", 0.1667, 0.1667, 0.2727], ["H", 0.3333, 0.5, 0.2727], ["H", 0.5, 0.8333, 0.2727], ["H", 0.5, 0.3333, 0.2727], ["H", 0.6667, 0.6667, 0.2727], ["H", 0.8333, 0.0, 0.2727], ["H", 0.6667, 0.1667, 0.2727], ["H", 0.8333, 0.5, 0.2727], ["H", 0.0, 0.8333, 0.2727], ["H", 0.0, 0.3333, 0.2727], ["O", 0.6236, 0.5359, 0.8492], ["O", 0.6298, 0.0901, 0.9091], ["O", 0.8347, 0.1781, 0.6735], ["O", 0.136, 0.1138, 0.9139], ["O", 0.4381, 0.3346, 0.7229], ["O", 0.5589, 0.9761, 0.853], ["O", 0.643, 0.3414, 0.9625], ["O", 0.4921, 0.8122, 0.8025], ["O", 0.3836, 0.0798, 0.9098], ["O", 0.9977, 0.3321, 0.9136], ["O", 0.0075, 0.2434, 0.72], ["Si", 0.01, 0.2243, 0.7631], ["O", 0.0036, 0.6005, 0.7884], ["O", 0.8614, 0.7334, 0.869], ["O", 0.3522, 0.1901, 0.6707], ["Si", 0.2862, 0.2277, 0.7424], ["Si", 0.1963, 0.6433, 0.8622], ["O", 0.4843, 0.3191, 0.8099], ["Si", 0.5024, 0.348, 0.9487], ["O", 0.7098, 0.565, 0.7899], ["O", 0.8928, 0.9711, 0.7108], ["Si", 0.8772, 0.929, 0.7979], ["O", 0.6, 0.8875, 0.7248], ["O", 0.1701, 0.115, 0.7183], ["Si", 0.7982, 0.8144, 0.6931], ["Si", 0.4447, 0.9089, 0.8255], ["O", 0.3386, 0.6535, 0.9566], ["Si", 0.0285, 0.7999, 0.8811], ["O", 0.0445, 0.1468, 0.8625], ["P", 0.9975, 0.3317, 0.9471], ["Si", 0.4792, 0.188, 0.7886], ["O", 0.1168, 0.9597, 0.8657], ["Si", 0.4451, 0.2217, 0.8879], ["O", 0.8197, 0.1502, 0.7616], ["O", 0.5455, 0.7252, 0.9122], ["Si", 0.4826, 0.3357, 0.6871], ["O", 0.0482, 0.8205, 0.9175], ["Si", 0.0899, 0.515, 0.7994], ["Si", 0.7115, 0.8416, 0.9232], ["O", 0.645, 0.2587, 0.7756], ["Si", 0.6441, 0.7889, 0.7446], ["O", 0.3149, 0.68, 0.6744], ["O", 0.9968, 0.4676, 0.9625], ["P", 0.1497, 0.1111, 0.8805], ["O", 0.496, 0.4821, 0.6717], ["O", 0.3794, 0.8444, 0.9149], ["Si", 0.5181, 0.9636, 0.7092], ["P", 0.9719, 0.8208, 0.9478], ["O", 0.9936, 0.0792, 0.7821], ["O", 0.735, 0.8489, 0.7759], ["Si", 0.5701, 0.4914, 0.813], ["O", 0.9368, 0.8111, 0.8016], ["O", 0.0328, 0.0045, 0.668], ["O", 0.8536, 0.5512, 0.8344], ["O", 0.8623, 0.1962, 0.9628], ["O", 0.4587, 0.5595, 0.8092], ["O", 0.829, 0.3406, 0.7233], ["Si", 0.7238, 0.2156, 0.7482], ["O", 0.1282, 0.62, 0.7185], ["O", 0.8125, 0.1756, 0.861], ["O", 0.2002, 0.2981, 0.7596], ["O", 0.3457, 0.147, 0.7655], ["O", 0.827, 0.9546, 0.8321], ["O", 0.9909, 0.4539, 0.6734], ["O", 0.3592, 0.2062, 0.9632], ["Si", 0.8643, 0.0548, 0.8632], ["O", 0.5063, 0.4915, 0.9627], ["O", 0.1644, 0.8012, 0.6739], ["O", 0.134, 0.3322, 0.9625], ["O", 0.1335, 0.8554, 0.9647], ["P", 0.4207, 0.6569, 0.7891], ["O", 0.3086, 0.2115, 0.8676], ["O", 0.1261, 0.2715, 0.6722], ["O", 0.7685, 0.4797, 0.8901], ["P", 0.7728, 0.5644, 0.8635], ["Si", 0.8816, 0.6384, 0.8011], ["O", 0.2605, 0.603, 0.786], ["O", 0.1146, 0.515, 0.8367], ["O", 0.275, 0.6042, 0.8902], ["O", 0.4373, 0.0355, 0.8066], ["O", 0.979, 0.9588, 0.9639], ["Si", 0.3828, 0.6969, 0.9195], ["O", 0.8816, 0.6719, 0.9659], ["O", 0.4907, 0.0161, 0.962], ["O", 0.0828, 0.689, 0.8745], ["Si", 0.6496, 0.1267, 0.8723], ["O", 0.7901, 0.9592, 0.8945], ["O", 0.5691, 0.2215, 0.8655], ["Si", 0.9254, 0.3159, 0.6974], ["O", 0.63, 0.3352, 0.6744], ["O", 0.6828, 0.8311, 0.6709], ["P", 0.2274, 0.7295, 0.6969], ["O", 0.5246, 0.9936, 0.6726], ["O", 0.0238, 0.3592, 0.7848], ["Si", 0.047, 0.1176, 0.6967], ["O", 0.4817, 0.6596, 0.7571], ["O", 0.579, 0.1111, 0.728], ["O", 0.6801, 0.8767, 0.9591], ["O", 0.4972, 0.355, 0.9117], ["O", 0.7062, 0.7122, 0.7224], ["O", 0.3455, 0.8609, 0.716], ["Si", 0.4711, 0.0091, 0.9254], ["O", 0.843, 0.7108, 0.6733], ["O", 0.8206, 0.7816, 0.9284], ["O", 0.299, 0.7847, 0.8408]]}, "definitions": "The barrier for holes is the channel's valence edge less the insulator's, and that for electrons is the insulator's conduction edge less the channel's. By our own rule, the glass's valence edge passes over one filled level for every 20 anions, which in oxides usually puts it 0.2 to 0.7 eV under the highest, and with nitrogen can put it further. Its conduction edge passes over up to as many empty levels that are spread over fewer than ten atoms.", "run_times": ["r²SCAN and HSE06 on the channel's crystal (8 atoms): 8 s on 16 vCPUs (Intel Xeon).", "melt, quench and vibrations of the glass with PET-MAD, 6 runs (124 atoms): 1,257 to 6,115 s each on 4 vCPUs (AMD EPYC, Intel Xeon).", "r²SCAN relaxation of the glass in the DFT code, 6 runs (124 atoms): 129 to 330 s each on 16 vCPUs (AMD EPYC, Intel Xeon).", "levels of the glass in the DFT code, once with HSE06 and twice with dielectric-dependent PBE0, 6 runs (124 atoms): 301 to 378 s each on 16 vCPUs (AMD EPYC).", "melt and quench of the insulator on the channel with PET-MAD, 10 runs (273 atoms): 1,399 to 3,862 s each on 16 vCPUs (AMD EPYC, Intel Xeon).", "r²SCAN relaxation of the stack in the DFT code, 10 runs (369 atoms): 152 to 382 s each on 16 vCPUs (AMD EPYC, Intel Xeon)."]}